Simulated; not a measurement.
{"subject": "Segregation of W in place of Al to the (211) twin boundary of CuAl2 (θ phase)", "series": ["Guests in place of Al at the (211) twin boundary of CuAl2 (θ phase), in which the guest changes", "W in place of Al at the grain boundaries of CuAl2 (θ phase), in which the boundary changes"], "method": "Plane-wave PAW r²SCAN, at a cutoff of 450 eV, with no spin–orbit coupling, zero-point energy or entropy. The periodic cell has 144 sites and one guest for every 0.74 nm² of the boundary, 8.4 Å from its images. Its size is fixed, and its second boundary, whose atoms are held, is 14.1 Å away. The learned potential PET-MAD proposed forms at the boundary from 71 starts. r²SCAN relaxed 7 of those forms, mostly the likeliest to be lowest. The perfect crystal, in a cell of 96 sites, was searched likewise. Throughout, the perfect crystal included, the guest replaces one Al atom. It may prefer another sort of site, which isn't compared here. A guest beside a vacancy wasn't tried, and a large one may lie lower there. Relaxations ran to 0.015 eV/Å, looser than the program's default, on 5 k-points with a Gaussian smearing of 0.25 eV. Each energy is a single point on 27 k-points, at a smearing of 0.15 eV, with a search for lower electronic states, extrapolated to no smearing. In those the program solves a few k-points and interpolates to the rest, which isn't its default, and the search's trials take a coarser mesh. The other cells' meshes are about as dense. The other methods are such single points on r²SCAN's lowest structures, scaled to their own volume of CuAl2: PBEsol (360 eV, lengths × 1.0011) and RPBE (360 eV, lengths × 1.0199). Neighbours are an element's atoms up to 1.25 times as far as its nearest. A Bader charge is left out where the program warned that the basins are ill-defined. A segregation energy is a form's energy less that of the guest's lowest form in the perfect crystal, so a negative one means that the boundary binds it. Whether the guest would dissolve or precipitate isn't tested.", "known_errors": "In our tests on 6 cases in conducting compounds, twice the area moved the lowest segregation energy by 0.03 eV on average (3% of the mean size, and at most 0.05 eV), and the change in the work of separation by 0.02 eV on average (2% of the mean size, and at most 0.03 eV). Harder searches on other potentials found a form over 0.05 eV lower, in the bulk or at the boundary, in 1 of 20 random cases, and on the faces in 1 of 20. The wider cells were of NiAl, RuAl and TiN, the searches were in those, ZrN and TaN, and neither had a silicide or an antisite.", "lab_check": "Too few measurements could be compared to pass or fail our segregation energies in conducting compounds. Against the only one, a loosely measured free energy in NiAl, r²SCAN bound the guest too strongly, by 438% of the measured size.", "clean_boundary": {"method": "r²SCAN", "crystal": "θ phase", "disorientation_deg": 68.16, "energy_J_m2": 0.283, "excess_volume_A": -0.0, "work_of_separation_J_m2": 2.2, "roomiest_hole_radius_A": 2.11, "roomiest_hole_radius_in_the_bulk_A": 1.85, "repeat_in_coincidence_cells": 1, "found_by": "A search of 873 trials on interatomic potentials, ranked by the learned PET-MAD, varied the grains' slide, the boundary's number of atoms and its repeat, at the crystal's composition. r²SCAN relaxed the lowest candidates, and this is the lowest of those that ended soundly, or the simplest that ties with it."}, "in_the_perfect_crystal": [{"form": "in place of Al", "r²SCAN": {"site_without_the_guest": {"neighbours": "4 Cu at a mean 2.56 Å and 11 Al at a mean 3.04 Å", "Voronoi_volume_A3": 15.6}, "guest_off_that_site_A": 0.32, "guest_to_neighbours_A": {"Al": [2.56, 2.88, 2.89, 2.89, 2.89, 2.9, 2.9, 3.02, 3.02], "Cu": [2.71, 2.71, 2.72, 2.72]}, "guest_Voronoi_volume_A3": 15.6, "largest_move_of_the_host_A": 0.18, "guest_Bader_charge_e": -0.92}}], "at_the_boundary": [{"form": "in place of Al, 0.7 Å from the plane", "such_places_per_nm2": 2.71, "r²SCAN": {"site_without_the_guest": {"neighbours": "5 Cu at a mean 2.59 Å and 9 Al at a mean 3.00 Å", "Voronoi_volume_A3": 15.3}, "guest_off_that_site_A": 0.61, "guest_to_neighbours_A": {"Al": [2.6, 2.66, 2.71, 2.75, 2.78, 2.86, 3.06], "Cu": [2.71, 2.77, 2.84, 2.85, 2.91, 2.99, 3.03]}, "guest_Voronoi_volume_A3": 15.3, "largest_move_of_the_host_A": 0.27, "guest_Bader_charge_e": -1.52, "segregation_energy_eV": -0.81}}, {"form": "in place of Al, 0.7 Å from the plane", "such_places_per_nm2": 2.71, "r²SCAN": {"site_without_the_guest": {"neighbours": "4 Cu at a mean 2.59 Å and 9 Al at a mean 2.95 Å", "Voronoi_volume_A3": 15.4}, "guest_off_that_site_A": 0.4, "guest_to_neighbours_A": {"Cu": [2.6, 2.68, 2.92, 2.99], "Al": [2.6, 2.62, 2.7, 2.73, 2.77, 2.87, 2.88, 2.97, 2.98]}, "guest_Voronoi_volume_A3": 14.8, "largest_move_of_the_host_A": 0.5, "guest_Bader_charge_e": -2.13, "segregation_energy_eV": -0.4}}, {"form": "in place of Al, 1.0 Å from the plane (the tightest site)", "such_places_per_nm2": 2.71, "r²SCAN": {"site_without_the_guest": {"neighbours": "3 Cu at a mean 2.49 Å and 10 Al at a mean 2.94 Å", "Voronoi_volume_A3": 15.2}, "guest_to_neighbours_A": {"Cu": [2.59, 2.62, 2.7], "Al": [2.65, 2.66, 2.7, 2.7, 2.82, 2.86, 2.87, 2.95, 2.98, 3.02]}, "guest_Voronoi_volume_A3": 14.6, "largest_move_of_the_host_A": 0.34, "segregation_energy_eV": -0.37}}, {"form": "in place of Al, 1.5 Å from the plane", "such_places_per_nm2": 2.71, "r²SCAN": {"site_without_the_guest": {"neighbours": "4 Cu at a mean 2.63 Å and 10 Al at a mean 2.96 Å", "Voronoi_volume_A3": 15.4}, "guest_to_neighbours_A": {"Al": [2.61, 2.69, 2.78, 2.79, 2.81, 2.97, 2.99, 3.02, 3.03, 3.16], "Cu": [2.69, 2.75, 2.76, 2.79]}, "guest_Voronoi_volume_A3": 15.2, "largest_move_of_the_host_A": 0.19, "guest_Bader_charge_e": -1.48, "segregation_energy_eV": -0.33}}, {"form": "in place of Al, 0.8 Å from the plane", "such_places_per_nm2": 2.71, "r²SCAN": {"site_without_the_guest": {"neighbours": "4 Cu at a mean 2.52 Å and 10 Al at a mean 3.02 Å", "Voronoi_volume_A3": 15.5}, "guest_off_that_site_A": 0.91, "guest_to_neighbours_A": {"Al": [2.57, 2.57, 2.67, 2.74, 2.81, 2.91, 2.94], "Cu": [2.74, 2.81, 2.86, 3.05, 3.11]}, "guest_Voronoi_volume_A3": 15.9, "largest_move_of_the_host_A": 0.35, "guest_Bader_charge_e": -2.08, "segregation_energy_eV": -0.33}}, {"form": "in place of Al, 3.3 Å from the plane", "such_places_per_nm2": 2.71, "r²SCAN": {"site_without_the_guest": {"neighbours": "4 Cu at a mean 2.56 Å and 11 Al at a mean 3.03 Å", "Voronoi_volume_A3": 15.5}, "guest_to_neighbours_A": {"Al": [2.62, 2.77, 2.79, 2.89, 2.9, 2.92, 2.93, 2.99, 3.07, 3.1], "Cu": [2.68, 2.7, 2.7, 2.73]}, "guest_Voronoi_volume_A3": 15.2, "largest_move_of_the_host_A": 0.24, "segregation_energy_eV": -0.24}}, {"form": "in place of Al, 1.4 Å from the plane (the roomiest site)", "such_places_per_nm2": 2.71, "r²SCAN": {"site_without_the_guest": {"neighbours": "3 Cu at a mean 2.57 Å and 10 Al at a mean 3.00 Å", "Voronoi_volume_A3": 16.5}, "guest_to_neighbours_A": {"Cu": [2.67, 2.69, 2.69], "Al": [2.67, 2.74, 2.78, 2.84, 2.84, 2.85, 2.87, 2.95, 3.11, 3.2]}, "guest_Voronoi_volume_A3": 15.6, "largest_move_of_the_host_A": 0.25, "guest_Bader_charge_e": -1.67, "segregation_energy_eV": -0.13}}], "lowest_form": {"segregation_energy_eV": {"r²SCAN": -0.81, "PBEsol": -0.79, "RPBE": -0.76}, "agreement": "The methods agree on the sign. In r²SCAN, PBEsol and RPBE the boundary binds the guest. They span 0.05 eV, or 6% of the largest."}, "cohesion": {"method": "The cell is parted at the weakest cut that was found for the clean boundary (others may be as weak) by 13 Å of vacuum, with a dipole correction, and relaxed. The change in the work of separation is the guest's energy on the faces less that in its lowest form at the boundary (Rice and Wang's measure), so a positive one strengthens it and a negative one embrittles it. This is ideal brittle parting, with no plasticity, and it matters only as far as the guest gathers there. r²SCAN relaxed 5 of the potential's forms on the faces.", "lab_check": "Too few measurements could be compared to pass or fail our changes to cohesion in conducting compounds. r²SCAN had the right sign for 0 of 2 guests that mechanical tests find to strengthen NiAl's boundaries, or for 2 of 2 with the guest left where the cut finds it. No other compound was checked.", "with_the_guest_in_its_lowest_form_on_or_just_under_either_face": {"form": "in place of Al, 3.1 Å beneath the outermost plane of a face that ends in Al and Cu", "r²SCAN": {"site_without_the_guest": {"neighbours": "4 Cu at a mean 2.58 Å and 10 Al at a mean 2.97 Å", "Voronoi_volume_A3": 15.3}, "guest_to_neighbours_A": {"Al": [2.56, 2.8, 2.85, 2.87, 2.87, 2.89, 2.9, 2.96, 2.98, 3.03], "Cu": [2.71, 2.74, 2.74, 2.82]}, "guest_Voronoi_volume_A3": 15.2, "largest_move_of_the_host_A": 0.18, "guest_Bader_charge_e": -1.19, "change_in_work_function_eV": 0.08, "segregation_energy_eV": -0.16}, "change_in_work_of_separation_eV_per_guest": {"r²SCAN": 0.66, "PBEsol": 0.63, "RPBE": 0.59}, "at_this_coverage": {"r²SCAN": {"J_m2": 0.14, "percent_of_the_clean_work": 6.5}}, "agreement": "The methods agree on the sign. In r²SCAN, PBEsol and RPBE it raises the work of separation of the boundary. They span 0.07 eV, or 11% of the largest."}, "with_the_guest_left_where_that_cut_finds_it": {"form": "in place of Al, 0.8 Å beneath the outermost plane of a face that ends in Al and Cu, though open to the vacuum", "r²SCAN": {"site_without_the_guest": {"neighbours": "4 Cu at a mean 2.49 Å and 7 Al at a mean 3.07 Å"}, "guest_to_neighbours_A": {"Cu": [2.57, 2.57, 2.61, 2.63], "Al": [2.6, 2.8, 2.84, 2.86, 2.86, 2.97, 3.15]}, "largest_move_of_the_host_A": 0.46, "change_in_work_function_eV": 0.13, "segregation_energy_eV": 0.99}, "change_in_work_of_separation_eV_per_guest": {"r²SCAN": 1.81, "PBEsol": 1.64, "RPBE": 1.54}, "at_this_coverage": {"r²SCAN": {"J_m2": 0.39, "percent_of_the_clean_work": 17.9}}, "agreement": "The methods agree on the sign. In r²SCAN, PBEsol and RPBE it raises the work of this parting, which isn't the easiest. They span 0.27 eV, or 15% of the largest."}}, "structure": {"about": "The lowest form at the boundary, relaxed in r²SCAN, in Å, from the guest outwards. The boundary is normal to z.", "cell": [[6.84, -4.802, 0.0], [1.689, 9.603, 0.0], [0.0, 0.0, 28.107]], "atoms": "W 0.00 0.00 0.00; Al -1.38 0.40 2.16; Al 0.99 -1.18 2.17; Cu 1.12 1.11 -2.21; Al 2.54 -0.58 -0.76; Al 1.81 2.07 -0.05; Cu -1.34 -2.20 -1.01; Al 0.87 -2.64 -0.04; Cu -1.28 -2.10 1.43; Cu -0.40 2.60 -1.09; Al 0.24 -1.19 -2.59; Cu -2.83 -0.65 0.24; Cu 1.15 1.26 2.45; Cu -0.41 2.69 1.34; Al -2.51 1.71 -0.32; Al -1.25 1.40 -3.08; Al -2.78 -0.67 -2.30; Al 3.53 0.82 1.78; Cu 2.59 -0.42 -3.31; Cu 0.21 -3.76 -2.13; Cu 0.25 -3.56 2.55; Cu 2.60 -0.26 3.77; Al 1.92 3.65 2.05; Cu -2.01 4.17 0.23; Al -1.23 -2.03 3.98; Al -3.56 -1.79 2.42; Al 2.63 -2.90 -2.59; Al 1.08 3.55 -2.87; Al -2.73 2.98 2.40; Al 0.27 0.12 4.71; Al 3.45 1.92 -2.66; Al -0.39 2.74 3.93; Al 0.37 4.87 -0.42; Al 1.09 1.12 -4.70; Al 2.57 -3.97 1.67; Al -2.13 -3.37 -3.08; Al -1.93 4.11 -2.35; Al -1.24 -1.00 -4.91; Al -2.78 0.62 4.37; Al 1.77 -2.59 4.42; Al 2.59 2.22 4.38; Al -0.47 5.17 2.16; Al 1.68 -5.33 -0.69; Al 1.72 -1.56 -5.41; Al 0.23 -3.67 -4.67; Cu -1.27 1.45 -5.63; Cu -2.76 2.93 -4.47; Cu -3.62 -1.86 -4.46; Al -3.62 0.61 -5.08; Al -0.44 3.80 -5.04; Cu -3.59 -1.72 4.95; Cu 1.74 -5.20 -3.27; Cu -2.72 3.09 4.95; Cu -1.22 1.63 6.11; Cu 1.74 -5.06 3.77; Al -0.58 -4.73 4.72; Cu 0.21 -0.02 -6.80; Al 2.56 3.27 -5.42; Al 2.63 -0.17 6.31; Cu -2.11 -3.31 -5.63; Al -1.92 6.61 -0.32; Al 0.29 -2.32 6.62; Al -2.07 -0.70 6.74; Al 1.13 2.49 6.62; Cu -2.06 -3.17 6.09; Al -1.92 5.41 4.37; Cu 0.28 0.16 7.26; Al 2.56 0.84 -7.32; Al -0.63 -2.33 -7.44; Al 0.22 2.47 -7.44; Al -2.76 5.41 -5.11; Al -1.23 4.10 6.75; Al -2.13 0.32 -7.75; Al -3.62 -1.80 -7.02; Al -2.78 2.99 -7.02; Al 1.77 -4.97 6.32; Cu 1.71 -1.49 -7.97; Al 3.28 -2.85 7.07; Cu -0.63 -4.80 -6.82; Al 4.12 1.95 7.06; Al 1.73 -3.96 -7.30; Cu -0.57 -4.64 7.26; Cu 1.79 -1.30 8.43; Al -1.20 1.72 8.66; Cu 2.55 3.31 -7.97; Al 1.80 1.17 9.04; Al 0.20 0.00 -9.36; Al -1.29 5.13 -7.74; Al -2.05 -3.07 8.65; Al -0.56 -0.94 9.39; Cu 2.62 3.50 8.43; Al -3.55 -0.43 8.99; Al 0.96 -3.63 9.05; Al -1.28 2.70 -9.65; Al -2.13 -2.10 -9.66; Cu 3.21 -2.95 -9.13; Al 0.28 3.86 9.40; Cu 4.06 1.85 -9.13; Al 3.25 -0.48 -9.70; Al -2.71 4.37 8.99; Al 1.70 2.14 -10.10; Al 0.86 -2.65 -10.10; Cu 3.30 -2.76 9.61; Cu -2.11 0.38 -10.31; Al -0.65 -4.80 -9.36; Cu 4.14 2.04 9.60; Cu -2.05 0.60 10.80; Al 1.80 -1.22 10.96; Al 2.41 -5.28 -9.69; Al 0.29 1.48 11.24; Cu -1.27 5.18 -10.31; Cu -0.66 -1.17 -11.55; Al -0.56 -3.31 11.24; Al -2.92 -1.72 11.45; Cu -0.54 -0.83 11.94; Al 1.78 -0.28 -11.87; Al -2.08 3.08 11.45; Cu 0.19 3.63 -11.55; Al -0.62 1.27 -12.05; Cu -1.21 5.41 10.80; Al 3.30 0.88 11.73; Al 3.20 -2.84 -11.67; Al 4.04 1.96 -11.67; Al 0.96 -6.03 10.96; Cu 0.30 3.97 11.94; Al 2.46 -3.92 11.73; Al -1.46 -3.53 -12.05; Al -2.99 -0.67 -12.35; Al 0.93 -5.09 -11.87; Cu 1.71 2.16 -12.65; Cu 0.86 -2.64 -12.65; Al -2.14 4.14 -12.35; Cu 0.98 -2.37 13.00; Cu 1.83 2.43 13.00; Al -2.01 0.76 13.38; Al 0.95 0.17 13.67; Al 3.22 -1.63 13.72; Al -1.27 -1.89 14.02; Cu 3.33 0.79 -13.82; Al -0.42 2.91 14.02; Al 0.11 -4.63 13.67; Al -1.17 5.56 13.38; Cu 2.48 -4.01 -13.82; Al 2.38 -6.44 13.72"}, "run_times": ["relaxations with the learned potential PET-MAD, which propose the guest's sites, 3 runs (96 to 144 atoms): 62 to 307 s each on 16 vCPUs (AMD EPYC).", "r²SCAN relaxation, 16 runs (96 to 144 atoms): 84 to 812 s each on 8 vCPUs (AMD EPYC, Intel Xeon).", "r²SCAN single point, with a search for lower electronic states, in the DFT code (96 atoms): 375 s on 8 vCPUs (AMD EPYC).", "r²SCAN single point, with a search for lower electronic states, in the DFT code, 2 runs (96 to 144 atoms): 21 to 44 s each on one H200.", "PBEsol stresses of the perfect crystal, for its lattice, in the DFT code (6 atoms): 51 s on 16 vCPUs (AMD EPYC).", "PBEsol single point, with a search for lower electronic states, in the DFT code, 2 runs (96 atoms): 158 to 183 s each on 8 vCPUs (AMD EPYC).", "RPBE stresses of the perfect crystal, for its lattice, in the DFT code (6 atoms): 49 s on 16 vCPUs (AMD EPYC).", "RPBE single point, with a search for lower electronic states, in the DFT code, 2 runs (96 atoms): 138 to 227 s each on 8 vCPUs (AMD EPYC).", "r²SCAN single point, with a search for lower electronic states, in the DFT code (144 atoms): 36 s on one H100.", "r²SCAN single point, with a search for lower electronic states, in the DFT code, 7 runs (144 atoms): 542 to 2,013 s each on 16 vCPUs (AMD EPYC, AMD EPYC 9755, Intel Xeon).", "PBEsol single point, with a search for lower electronic states, in the DFT code, 3 runs (144 atoms): 216 to 425 s each on 16 vCPUs (AMD EPYC, Intel Xeon).", "PBEsol single point, with a search for lower electronic states, in the DFT code (144 atoms): 15 s on one H200.", "RPBE single point, with a search for lower electronic states, in the DFT code, 3 runs (144 atoms): 386 to 612 s each on 16 vCPUs (Intel Xeon).", "RPBE single point, with a search for lower electronic states, in the DFT code (144 atoms): 18 s on one H200.", "r²SCAN relaxation, 5 runs (144 atoms): 221 to 696 s each on 16 vCPUs (AMD EPYC, AMD EPYC 9755, Intel Xeon, Intel Xeon 6975P-C).", "r²SCAN single point, with a search for lower electronic states, in the DFT code, 3 runs (144 atoms): 399 to 704 s each on 32 vCPUs (AMD EPYC).", "PBEsol single point, with a search for lower electronic states, in the DFT code (144 atoms): 22 s on one H100.", "RPBE single point, with a search for lower electronic states, in the DFT code (144 atoms): 27 s on one H100."]}